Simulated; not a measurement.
{"property": "core-level binding energies and their shifts (XPS)", "surface": "bare W(110)", "species": "AlCl3 (aluminium trichloride), adsorbed whole. Its Al is bonded to 3 W of the surface; 2 of its Cl are each bonded to 1 W of the surface.", "structure_from": "r²SCAN+rVV10 in our DFT code relaxed it, after a search with a learned potential. It's the lowest structure found in which the adsorbate stays whole, but the search also met a lower product of a reaction. In that functional it lies at -2.71 eV from the clean slab and the free adsorbate.", "series": ["Core levels after adsorption of the methylaluminium chlorides on bare W(110), changing the number of Cl", "Core levels after adsorption of compounds of Al on bare W(110), changing the ligands", "Core levels after adsorption of the compounds MCl3 on bare W(110), changing the central atom M", "Core levels after adsorption of AlCl3 on the close-packed faces of bare metals, changing the metal", "Core levels after adsorption of AlCl3 on the metals, nitrides and oxides that meet in selective deposition, changing the surface"], "slab": "The slab was cut from the bulk crystal, with 4 atomic layers. The lowest 2 are held at the bulk's places. Here its cell has 64 W, Al and 3 Cl in all, on 1.13 nm², which makes 0.88 of the added species per nm².", "definition": "A binding energy is the energy that takes one electron out of that atom's core shell, with the other electrons relaxed and the nuclei held, as in the main line of an X-ray photoelectron spectrum (XPS). It counts from the Fermi level. For a shift from a gas, the clean face's work function is added. A shift is this line less the other, so that a positive one is a higher binding energy. Its initial-state part is the change in the depth of the shell's Kohn–Sham level without a hole, and its final-state part is the rest, which is negative where the hole is better screened. Satellites, multiplets and vibrations are left out.", "method": "Plane-wave PAW DFT in VASP 6.6.1, in r²SCAN, RPBE and PBEsol, all on that one structure, with a cutoff of 450 eV, real-space projectors, Gaussian smearing of 0.15 eV, a Γ-centred 3×3 mesh, and the Coulomb kernel cut off across the vacuum. The PAW files are W_sv_GW, Al_GW and Cl_GW. Each energy is the difference of two self-consistent total energies, with and without the hole (ΔSCF). The hole is spherical and has no spin, and the rest of the core is frozen. The runs have no spin. The electron goes to the Fermi level. Our own classical correction, for a charge and its mirror image with the calculated dipole, takes out the repulsion of the hole's periodic images. Charges are Bader's, from critic2, and count the hole's own. They're only a rough guide to a shift, since a hole makes its atom's basin swell, and the border between two atoms of one element moves easily. So a species' gain of Bader electrons overstates what the hole draws from the slab, most of all where its atom is bonded to the surface. A bond here is a distance within about 0.4 Å of the sum of two covalent radii.", "scale": "The calculation gives only differences, so each functional is made to match one measured line of each element, which no shift depends on: Al 2p3/2 at 72.7 eV from the Fermi level in aluminium (as given by Preobrajenski et al., 2021); Cl 2p3/2 at 207.39 eV in HCl gas (as given by Beach, 1985); W 4f7/2 at 31.4 eV from the Fermi level in tungsten (as given by the X-Ray Data Booklet).", "known_errors": "Our lab check was on faces of metals, clean and with atoms or small molecules. r²SCAN missed 19 measured shifts of the substrate's own top atoms by 0.07 eV on average, or 20% of their mean size (RPBE by 0.06 eV and PBEsol by 0.06 eV), and by 0.1 at most, and had the right sign in 15 of the 15 of 0.2 eV or more. It missed 34 binding energies by 0.20 eV on average, or 0.05% (RPBE by 0.26 eV and PBEsol by 0.27 eV), and by 0.7 at most. In a change of those from one species or surface to another it missed by 0.29 eV, or 23% of the changes' mean size. That met our own marks. It had no case like this one, with such a species on this sort of substrate, so these values' errors may be larger. The scale of Al is set in a metallic crystal, and carries over to other materials less well. On such scales r²SCAN's binding energies of gases were off from measurements by -0.1 to +0.1 eV for Sn, -1.2 to -0.3 eV for Ti, -1.1 to -0.3 eV for Cr, +0.3 to +0.4 eV for Fe and +0.2 to +0.9 eV for Co (at most 0.3%), and no other element was tested. A distance between such a line and another element's has that error too, and shifts between like compounds should be surer. On the molecules by which we chose the PAW files, r²SCAN's shifts differed on average from those of all-electron PySCF, whose whole core relaxes, by 0.15 eV for Al (6%; 6 molecules; 0.09 eV in the final-state part alone), 0.09 eV for Cl (3%; 7 molecules; 0.03 eV in the final-state part alone) and 0.07 eV for W (1%; 4 molecules; 0.03 eV in the final-state part alone). In tests on Al, Cu or Ru, a line moved by 0.02 eV on average and 0.07 at most with the holes twice as far apart, at the same coverage (6 holes, in PBEsol); by 0.01 eV on average and 0.02 at most with a finer k-mesh (6 holes, in PBEsol); by 0.04 eV on average and 0.14 at most with a cutoff of 600 eV and exact projectors (6 holes, in r²SCAN). At the top of a tall species the holes' distance moved one by 0.11 eV. No thicker slab of a metal was tested. No shift of a surface species from a free molecule was checked against measurements, and such a one also has the error of the face's vacuum level. The lines are for this coverage, and include the field of the species in the other cells. In three PBEsol tests outside metals, a quarter of the coverage moved a line by 0.14 to 0.37 eV, or 14 to 27% of the species' change to the vacuum level. A line also depends on its structure: bonds 0.02 Å shorter moved one molecule's Hf 4f by 0.22 eV.", "substrate": {"about": "Its own lines are of a hole in a supercell of 64 atoms of the bulk crystal, at the slab's calculated lattice. The scales' crystals have lattices of their own, so even a pure metal's line can differ a little from the one that sets its scale.", "binding_energy_eV": {"W 4f7/2": {"r²SCAN": 31.39, "RPBE": 31.39, "PBEsol": 31.39}}, "clean_face's_work_function_eV": {"r²SCAN": 4.92, "RPBE": 4.68, "PBEsol": 4.92}, "work_function_with_the_species_in_r²SCAN_eV": 5.24}, "lines": [{"line": "Al 2p3/2", "atom": "Al1", "which_is": "Al in AlCl3, bonded to 3 Cl, and to 3 W of the surface", "atoms_like_it_with_itself": 1, "bond_lengths_ang": {"Cl": [2.1, 2.26, 2.26], "surface W": [2.7, 2.94, 2.94]}, "height_over_the_clean_face's_outermost_heavy_atom_ang": 2.4, "binding_energy_eV": {"r²SCAN": 73.82, "RPBE": 73.77, "PBEsol": 73.7}, "shifts": [{"from": "free AlCl3's Al bonded to 3 Cl", "eV": {"r²SCAN": -3.9, "RPBE": -3.94, "PBEsol": -3.79}, "initial-state_part_in_r²SCAN_eV": -0.96, "final-state_part_in_r²SCAN_eV": -2.94}], "in_r²SCAN": {"bader_charge_without_and_with_the_hole_e": [1.99, 1.4], "species'_gain_of_bader_electrons_with_the_hole": 1.31, "correction_for_the_hole's_images_already_included_eV": -0.01}}, {"line": "Cl 2p3/2", "atom": "Cl2", "which_is": "Cl in AlCl3, bonded to Al, and to W of the surface", "atoms_like_it_with_itself": 2, "bond_lengths_ang": {"Al": [2.26], "surface W": [2.57]}, "height_over_the_clean_face's_outermost_heavy_atom_ang": 2.6, "binding_energy_eV": {"r²SCAN": 198.98, "RPBE": 199.01, "PBEsol": 199.03}, "shifts": [{"from": "free AlCl3's Cl bonded to Al", "eV": {"r²SCAN": -2.53, "RPBE": -2.64, "PBEsol": -2.5}, "initial-state_part_in_r²SCAN_eV": 0.51, "final-state_part_in_r²SCAN_eV": -3.04}], "in_r²SCAN": {"bader_charge_without_and_with_the_hole_e": [-0.75, -0.12], "species'_gain_of_bader_electrons_with_the_hole": 0.7, "correction_for_the_hole's_images_already_included_eV": -0.02}}, {"line": "Cl 2p3/2", "atom": "Cl3", "which_is": "Cl in AlCl3, bonded to Al", "atoms_like_it_with_itself": 1, "bond_lengths_ang": {"Al": [2.1]}, "height_over_the_clean_face's_outermost_heavy_atom_ang": 4.0, "doubt": "The hole draws much of an electron from the slab, although it lies over 4 Å above the surface. That state may be weak in a spectrum, whose main line would then lie higher.", "binding_energy_eV": {"r²SCAN": 198.54, "RPBE": 198.59, "PBEsol": 198.56}, "shifts": [{"from": "free AlCl3's Cl bonded to Al", "eV": {"r²SCAN": -2.97, "RPBE": -3.07, "PBEsol": -2.96}, "initial-state_part_in_r²SCAN_eV": -0.83, "final-state_part_in_r²SCAN_eV": -2.14}], "in_r²SCAN": {"bader_charge_without_and_with_the_hole_e": [-0.8, -0.04], "species'_gain_of_bader_electrons_with_the_hole": 0.73, "correction_for_the_hole's_images_already_included_eV": -0.13}}, {"line": "W 4f7/2", "atom": "W4", "which_is": "surface W bonded to 10 W, and to Cl and Al of the species", "atoms_like_it_with_itself": 2, "bond_lengths_ang": {"W": "2.73 to 3.24", "species Cl": [2.57], "species Al": [2.94]}, "height_over_the_clean_face's_outermost_heavy_atom_ang": 0.1, "binding_energy_eV": {"r²SCAN": 31.33, "RPBE": 31.34, "PBEsol": 31.35}, "shifts": [{"from": "the substrate's own line", "eV": {"r²SCAN": -0.06, "RPBE": -0.05, "PBEsol": -0.04}, "initial-state_part_in_r²SCAN_eV": 0.1, "final-state_part_in_r²SCAN_eV": -0.16}], "in_r²SCAN": {"bader_charge_without_and_with_the_hole_e": [0.14, -0.45], "correction_for_the_hole's_images_already_included_eV": 0.0}}, {"line": "W 4f7/2", "atom": "W5", "which_is": "surface W bonded to 10 W, and to Al of the species", "atoms_like_it_with_itself": 1, "bond_lengths_ang": {"W": "2.69 to 3.17", "species Al": [2.7]}, "height_over_the_clean_face's_outermost_heavy_atom_ang": 0.0, "binding_energy_eV": {"r²SCAN": 31.01, "RPBE": 31.04, "PBEsol": 31.05}, "shifts": [{"from": "the substrate's own line", "eV": {"r²SCAN": -0.38, "RPBE": -0.35, "PBEsol": -0.34}, "initial-state_part_in_r²SCAN_eV": -0.25, "final-state_part_in_r²SCAN_eV": -0.13}], "in_r²SCAN": {"bader_charge_without_and_with_the_hole_e": [-0.4, -1.05], "correction_for_the_hole's_images_already_included_eV": 0.0}}], "agreement_of_the_functionals": {"shifts_whose_sign_they_agree_on": 4, "shifts_whose_sign_they_disagree_on": 0, "other_shifts_within_0.1_eV_of_zero_in_one_or_more": 1, "their_mean_span": "0.09 eV, or 5% of the shifts' mean size"}, "clean_face's_top_atoms'_binding_energies_in_r²SCAN_eV": ["W bonded to 10 W, 0.0 Å deep: 31.16", "W bonded to 14 W, 2.2 Å deep: 31.40"], "structure": {"about": "In Å, with z along the outward normal. The atoms with lines are numbered, and the rest of the species and the slab's nearest atoms follow.", "cell_ang": [[10.951, 0.0, 0.0], [-3.65, 10.325, 0.0], [0.0, 0.0, 21.0]], "atoms": ["Al1 0.00 0.00 0.00", "Cl2 -0.20 2.24 0.23", "Cl3 1.07 -0.76 1.65", "W4 0.19 1.85 -2.27", "W5 1.06 -0.75 -2.37", "Cl -2.18 -0.56 0.23", "W -1.68 -0.79 -2.27", "W 0.15 -2.05 -4.54", "W 1.98 0.54 -4.54", "W 2.91 1.82 -2.39", "W 1.08 3.11 -4.54", "W 1.98 -3.33 -2.37", "W 3.80 -0.76 -2.37", "W -0.75 4.43 -2.38", "W -0.74 0.53 -4.52", "W -2.60 1.84 -2.40", "W 2.89 -2.05 -4.54", "W 1.99 4.42 -2.39", "W -1.66 3.10 -4.52", "W -0.75 -3.35 -2.39", "W 6.52 -0.77 -2.38"]}, "run_times": ["the ground state of a slab in VASP, in PBEsol and then RPBE and then r²SCAN (68 atoms): 4,069 s on 16 vCPUs (AMD EPYC).", "a core hole of a slab in VASP, in PBEsol and then RPBE and then r²SCAN, 5 runs (68 atoms): 3,816 to 6,633 s each on 16 vCPUs (AMD EPYC, Intel Xeon)."]}